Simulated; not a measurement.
{"formula": "Tl2CdPuSe4", "space_group": "P2/m", "property": "relaxed structure and formation energy", "method": {"name": "r²SCAN+rVV10", "program": "dft", "known_error": "On compounds of Pa to Cm in our tests, with or without rVV10, it missed over 50 measured formation enthalpies by 0.07 to 0.08 eV per atom and 147 volumes by 2.2% on average."}, "notes": ["A learned potential took the relaxation's first steps, and DFT finished it. No distortion of lower symmetry was looked for, except any that an order of spins or orbitals brings, so the crystal may be unstable against one.", "The hull is built from a list of measured and predicted phases of these elements, in the same method. Most of those were relaxed by a learned potential and then loosely by DFT, which in a few left the potential's cell as it was.", "In our tests the cohesive energies of Th to Cm missed by up to 1 eV per atom.", "Without spin–orbit coupling, which lowers free atoms of Tl, Pb, Bi and Po, the cohesive energy is too high.", "The density takes Pu's mass number as 244.", "A label such as Tl1 counts that element's sites, in the structure's order.", "Our list of phases has no other structure of this formula, so none was compared.", "A partly filled 5f shell has several states in r²SCAN, and a calculation can end in one that is up to 0.1 eV per atom above the lowest, with another gap and another ranking of the magnetic orders.", "The moments on plutonium are the spins alone, without the orbital moment, which opposes the spin and is usually as large or larger. The real moments on plutonium, and their order, may be quite different, or they may vanish. With five 5f electrons plutonium's real moment is about 1 μB at most, and with six it is zero, so a larger spin here doesn't mean a larger real moment.", "Plutonium has no stable isotope, so this crystal is radioactive.", "r²SCAN+rVV10 can choose the wrong magnetic order, or give one to a crystal that really has none."], "structure": {"cell": {"a": 6.979, "b": 4.168, "c": 8.023, "beta": 108}, "sites": [["Tl", "1a", 0, 0, 0], ["Tl", "1e", 0.5, 0.5, 0], ["Cd", "1f", 0, 0.5, 0.5], ["Pu", "1g", 0.5, 0, 0.5], ["Se", "2m", 0.2378, 0, 0.7052], ["Se", "2n", 0.269, 0.5, 0.2887]], "relaxed_in": "r²SCAN+rVV10", "before_relaxation": {"source": "a calculated one from the Alexandria database", "space_group": "P2/m", "cell": {"a": 7.166, "b": 4.195, "c": 8.082, "beta": 108.47}, "sites": [["Tl", "1a", 0, 0, 0], ["Tl", "1e", 0.5, 0.5, 0], ["Cd", "1f", 0, 0.5, 0.5], ["Pu", "1g", 0.5, 0, 0.5], ["Se", "2m", 0.236, 0, 0.7003], ["Se", "2n", 0.2778, 0.5, 0.2897]]}}, "values": {"formation_energy_eV_per_atom": -0.948, "energy_above_hull_meV_per_atom": 31, "cohesive_energy_eV_per_atom": 3.52, "band_gap_eV": 0.24, "gap_is_direct": false, "least_direct_gap_eV": 0.36, "density_g_per_cm3": 8.09, "volume_Å3_per_atom": 27.74, "magnetic_order": "antiferromagnetic", "kind_of_order_is_decided_in_this_method": true, "net_moment_μB_per_formula_unit": 0.0, "dimensions_of_bonding": 3, "is_polar": false, "nearest_neighbours_Å": {"Pu–Se": 2.81, "Cd–Se": 2.85, "Tl–Se": 3.21}, "neighbours": {"Tl1": "6 Se (4 at 3.25 and 2 at 3.28 Å) [TlSe₆ octahedron, angles 78 to 102°]", "Tl2": "6 Se (2 at 3.21 and 4 at 3.26 Å) [TlSe₆ octahedron, angles 77 to 103°]", "Cd": "6 Se (4 at 2.85 and 2 at 2.89 Å) [CdSe₆ octahedron, angles 86 to 94°]", "Pu": "6 Se (2 at 2.81 and 4 at 2.85 Å) [PuSe₆ octahedron, angles 86 to 94°]", "Se1": "1 Pu at 2.81 Å, 2 Cd at 2.85 Å and 3 Tl (2 at 3.26 and 1 at 3.28 Å)", "Se2": "2 Pu at 2.85 Å, 1 Cd at 2.89 Å and 3 Tl (1 at 3.21 and 2 at 3.25 Å)"}, "lowest_mixture_of_other_formulas": [{"formula": "Tl4PuSe4", "space_group": "C2/m", "share_of_atoms": 0.562, "formation_energy_eV_per_atom": -0.864, "structure_is_from": "Alexandria"}, {"formula": "CdSe", "space_group": "P6_3mc", "share_of_atoms": 0.25, "formation_energy_eV_per_atom": -0.726, "structure_is_from": "the Materials Project"}, {"formula": "PuSe2", "space_group": "P2_1/c", "share_of_atoms": 0.188, "formation_energy_eV_per_atom": -1.658, "structure_is_by_analogy": true}], "energy_above_that_mixture_meV_per_atom": 31}, "notes_on_the_results": {"notes": ["Through its 6 Se, Tl1 shares edges with 6 Tl, 4 Cd and 2 Pu, and corners with 6 Pu. Through its 6 Se, Tl2 shares edges with 6 Tl, 2 Cd and 4 Pu, and corners with 6 Cd. Through its 6 Se, Cd shares edges with 6 Tl, 2 Cd and 4 Pu, and corners with 6 Tl. Through its 6 Se, Pu shares edges with 6 Tl, 4 Cd and 2 Pu, and corners with 6 Tl.", "The formation energy is relative to hcp Tl, hcp Cd, distorted δ-Pu (not its usual form, antiferromagnetic in r²SCAN+rVV10, unlike the real metal) and trigonal Se.", "Its gap is called direct or indirect in the zone of the magnetic cell, which is twice as large as the crystal's primitive cell and folds its bands. r²SCAN puts the filled 5f levels of plutonium too high and the empty ones too low, so the real gap may be much wider than r²SCAN's. The calculation leaves out spin–orbit coupling, which may narrow or close its gap. In our tests on 202 insulators with thallium, it took 0.15 eV off the gap in the median, and up to 1.0.", "Its bands and formation energy have no values with spin–orbit coupling, since the further runs for that didn't find the crystal's gap again, even without the coupling. In r²SCAN+rVV10 their gaps are 0.16 eV with it and 0.09 eV without it, on their own k-mesh."]}, "run_times": {"relaxation_and_ground_state": ["The learned potential PET-OMat, first guess at the structure, which DFT may not use (8 atoms): 8 s on 4 vCPUs (Intel Xeon).", "r²SCAN+rVV10 single point (8 atoms, 48 k-points, spin-polarised): 81 s on 4 vCPUs (Intel Xeon).", "r²SCAN+rVV10 single point, 15 runs (spin-polarised): from 32 s (8 atoms, 240 k-points, light settings) to 3.5 min (16 atoms, 96 k-points) on 16 vCPUs (Intel Xeon), summing to 21 min.", "r²SCAN+rVV10 relaxation, 5 runs (spin-polarised): from 2.0 min (16 atoms, 96 k-points, 2 steps) to 9.2 min (16 atoms, 48 k-points, 7 steps) on 16 vCPUs (Intel Xeon), summing to 29 min.", "r²SCAN+rVV10 relaxation (16 atoms, 96 k-points, spin-polarised, 2 steps): 3.1 min on 32 vCPUs (Intel Xeon).", "r²SCAN+rVV10 single point with band energies, 4 runs (16 atoms, spin-polarised): from 49 s (24 k-points, bands at 12 k-points) to 2.5 min (96 k-points, bands at 101 k-points) on 16 vCPUs (Intel Xeon), summing to 6.3 min.", "r²SCAN+rVV10+SOC single point with band energies, 2 runs (16 atoms, 24 k-points): 21 min (bands at 12 k-points) and 38 min (with a search for the band edges over many further k-points) on 16 vCPUs (Intel Xeon).", "Together these used 32 vCPU-hours."]}}